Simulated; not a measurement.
{"formula": "CeDyS3", "space_group": "Pnma", "property": "band gap", "method": {"name": "HSE06, without phonons or spin–orbit coupling", "program": "our DFT code", "known_error": "We have no test on such magnets, and in our tests on 44 magnetic insulators of 3d metals HSE06 missed the measured gap by 0.7 eV on average."}, "notes": ["The least direct gap is taken within one spin.", "Real 4f levels can lie within the gap, and absorb light below it.", "Coordinates of k are in the reciprocal axes of the conventional cell.", "The remaining notes are on the crystal's structure and ground state.", "Dy is calculated as trivalent, with its 4f electrons held in the core, so their moment and levels are left out. Its PAW file is pslibrary's, regenerated with an added f projector that was set by agreement with VASP.", "r²SCAN leaves the 4f electron of trivalent Ce at the Fermi level, which can make an insulator a metal. A partly filled 4f shell has several states in r²SCAN, and a calculation can end in one that is up to 0.1 eV per atom above the lowest.", "r²SCAN can choose the wrong magnetic order, or give one to a crystal that really has none."], "caution": "The crystal's structure or ground state is in some doubt; see the notes after the results.", "values": {"band_gap_eV": 1.5, "gap_type": "indirect, but nearly direct", "valence_top_at": "zone-boundary point k = (0.5, 0, 0)", "conduction_bottom_at": "Γ", "least_direct_gap_eV": 1.51, "least_direct_gap_at": "Γ"}, "structure": {"cell": {"a": 7.414, "b": 4.011, "c": 15.393}, "sites": [["Ce", "4c", 0.1425, 0.25, 0.2007], ["Dy", "4c", 0.2688, 0.25, 0.9563], ["S", "4c", 0.0122, 0.25, 0.3959], ["S", "4c", 0.1507, 0.25, 0.784], ["S", "4c", 0.3735, 0.25, 0.5618]], "relaxed_in": "r²SCAN", "starting_structure": "a calculated one from the Materials Project"}, "ground_state": {"method": "r²SCAN", "program": "our DFT code", "energy_above_hull_meV_per_atom": 3, "band_gap_eV": 0.2, "magnetic_order_without_the_4f_moments_of_Dy": "ferromagnetic", "kind_of_order_is_decided_in_this_method": false}, "notes_on_the_results": {"notes": ["Both edges belong to the majority spin.", "The remaining notes are on the crystal's structure and ground state.", "The magnetic order is undecided, since the lowest states are too close to rank with confidence.", "The gap depends on the order: in r²SCAN and on the same k-points, another state, with opposed spins and no net moment, has a gap that is 0.06 eV wider.", "A distortion to a lower symmetry shifts atoms by up to 0.03 Å, which is averaged out in the structure that is given."]}, "run_times": {"this_property": ["Our DFT code, HSE06 single point with band energies (20 atoms, 20 k-points, bands at 6 k-points, spin-polarised): 46 min on 16 vCPUs (AMD EPYC)."]}}